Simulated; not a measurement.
{"formula": "Ba5SrTe6", "space_group": "C2/m", "property": "Bader charges", "method": {"name": "r²SCAN+rVV10, with Bader's analysis of the density", "program": "our DFT code", "known_error": "In our tests on over 100 crystals, our DFT code's and VASP's mean charges of an element differed by 0.01 e in the median, and by about 0.3 e at most, in perchlorates, where our DFT code's match a calculation with all the electrons."}, "notes": ["A Bader charge is not an oxidation state: in a salt it's usually smaller, and in an alloy it also counts how the atoms share the space.", "Our own script averages the atoms' charges, and gives any maximum of the density on a bond between two like atoms of a non-metal or metalloid to those atoms.", "The values leave out spin–orbit coupling.", "The remaining notes are on the crystal's structure and ground state.", "The gap in r²SCAN+rVV10 is typically 20 to 30% too narrow, by our tests.", "With spin–orbit coupling a gap in r²SCAN+rVV10 is usually too narrow, so it needn't be nearer the real one than the gap without."], "values": {"mean_charges_e": {"Ba": 1.41, "Sr": 1.5, "Te": -1.43}, "mean_basin_volumes_Å3": {"Ba": 29.6, "Sr": 21.7, "Te": 56.0}}, "structure": {"cell": {"a": 8.526, "b": 14.764, "c": 8.524, "beta": 109.49}, "sites": [["Ba", "2a", 0, 0, 0], ["Ba", "4g", 0, 0.3319, 0], ["Ba", "4h", 0, 0.1662, 0.5], ["Sr", "2d", 0, 0.5, 0.5], ["Te", "4i", 0.2563, 0, 0.7464], ["Te", "8j", 0.2447, 0.337, 0.7453]], "relaxed_in": "r²SCAN+rVV10", "starting_structure": "a calculated one from the Alexandria database"}, "ground_state": {"method": "r²SCAN+rVV10", "program": "our DFT code", "energy_above_hull_meV_per_atom": 6, "magnetic_order": "none"}, "run_times": {"this_property": ["Our DFT code, r²SCAN+rVV10 single point with Bader charges (12 atoms, 100 k-points): 14 s on 16 vCPUs (AMD EPYC)."]}}